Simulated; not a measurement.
{"formula": "MgMnSiO5", "space_group": "P-1", "property": "relaxed structure and formation energy", "method": {"name": "r²SCAN+U (U = 1.7 eV on Mn)", "program": "dft", "known_error": "On oxides and halides with a U in our tests, it missed measured formation enthalpies by 0.03 eV per atom and volumes by 1% on average. Its competing phases and elements may have used any of our builds. Put on one zero, their energies agreed within 0.13 meV per atom in nine of ten, but about one magnetic run in fifty ended in another state."}, "notes": ["A learned potential took the relaxation's first steps, and DFT finished it. No distortion of lower symmetry was looked for, except any that an order of spins or orbitals brings, so the crystal may be unstable against one.", "The hull is built from a list of measured and predicted phases of these elements, in the same method. Most of those were relaxed by a learned potential and then loosely by DFT, which in a few left the potential's cell as it was.", "The energies of the metals with a U, and of O₂, F₂ and Cl₂, each have a shift that is fitted to measured formation enthalpies.", "A label such as Mn1 counts that element's sites, in the structure's order.", "The formation energy is relative to hcp Mg, Mn's fitted energy, diamond Si and O₂'s fitted energy.", "Our list of phases has no other structure of this formula, so none was compared.", "The relaxed crystal is itself among the listed phases, one from the Materials Project.", "Its gap is called direct or indirect in the zone of the magnetic cell, which is twice as large as the crystal's primitive cell and folds its bands.", "In our tests on oxides, the gap in r²SCAN with a U missed measured ones by 0.5 eV on average, and was about as often too wide as too narrow.", "r²SCAN+U can choose the wrong magnetic order, or give one to a crystal that really has none."], "values": {"formation_energy_eV_per_atom": -2.605, "energy_above_hull_meV_per_atom": 62, "band_gap_eV": 2.0, "gap_is_direct": false, "least_direct_gap_eV": 2.07, "density_g_per_cm3": 3.94, "volume_Å3_per_atom": 9.87, "magnetic_order": "antiferromagnetic", "kind_of_order_is_decided_in_this_method": true, "net_moment_μB_per_formula_unit": 0.0, "dimensions_of_bonding": 3, "is_polar": false, "nearest_neighbours_Å": {"Si–O": 1.63, "Mn–O": 1.83, "Mg–O": 1.98}, "neighbours": {"Mg": "6 O (5 at 1.98 to 2.24 and 1 at 2.69 Å) [2 more O at 2.83 to 2.90 Å]", "Mn1 and Mn2": "6 O at 1.83 to 1.95 Å [MnO₆ octahedron, angles 84 to 96°]", "Si": "4 O (3 at 1.63 and 1 at 1.66 Å) [SiO₄ tetrahedron, angles 103 to 118°]", "O1 and O3": "1 Si at 1.63 Å, 1 Mn at 1.90 to 1.93 Å and 1 Mg at 2.02 to 2.06 Å", "O2": "2 Mn at 1.83 and 1.84 Å and 1 Mg at 1.98 Å", "O4": "1 Si at 1.66 Å, 1 Mn at 1.95 Å and 2 Mg at 2.17 and 2.24 Å", "O5": "1 Si at 1.63 Å, 1 Mn at 1.90 Å (Si–O–Mn 131°) and 1 Mg at 2.69 Å"}, "shortest_distances_of_other_pairs_Å": {"Mg–Mn": 3.02, "Mn–Si": 3.03, "Mg–Si": 3.07, "Mn–Mn": 3.38, "Mg–Mg": 3.39, "Si–Si": 3.68}, "lowest_mixture_of_other_formulas": [{"formula": "Mg2Mn3O8", "space_group": "R-3m", "share_of_atoms": 0.542, "formation_energy_eV_per_atom": -2.27, "structure_is_by_analogy": true}, {"formula": "SiO2", "space_group": "P3_221", "share_of_atoms": 0.25, "formation_energy_eV_per_atom": -3.12, "structure_is_from": "the Materials Project"}, {"formula": "MgSiO3", "space_group": "P2_1/c", "share_of_atoms": 0.208, "formation_energy_eV_per_atom": -3.158, "structure_is_from": "the Materials Project"}], "energy_above_that_mixture_meV_per_atom": 62}, "structure": {"cell": {"a": 5.048, "b": 5.312, "c": 6.763, "alpha": 105.61, "beta": 101.21, "gamma": 108.28}, "sites": [["Mg", "2i", 0.3508, 0.7117, 0.2702], ["Mn", "1a", 0, 0, 0], ["Mn", "1b", 0, 0, 0.5], ["Si", "2i", 0.3086, 0.6789, 0.757], ["O", "2i", 0.025, 0.6493, 0.8448], ["O", "2i", 0.1036, 0.9348, 0.2507], ["O", "2i", 0.2979, 0.3715, 0.6154], ["O", "2i", 0.3019, 0.8677, 0.5982], ["O", "2i", 0.4007, 0.2081, 0.0375]], "relaxed_in": "r²SCAN+U (U = 1.7 eV on Mn)", "before_relaxation": {"source": "a calculated one from the Alexandria database", "space_group": "P-1", "cell": {"a": 5.142, "b": 5.374, "c": 6.903, "alpha": 105.61, "beta": 101.69, "gamma": 108.08}, "sites": [["Mg", "2i", 0.3476, 0.7087, 0.2801], ["Mn", "1a", 0, 0, 0], ["Mn", "1b", 0, 0, 0.5], ["Si", "2i", 0.3106, 0.6814, 0.7588], ["O", "2i", 0.0276, 0.6495, 0.8426], ["O", "2i", 0.1073, 0.9335, 0.2516], ["O", "2i", 0.2988, 0.3736, 0.6176], ["O", "2i", 0.3052, 0.8685, 0.5998], ["O", "2i", 0.3984, 0.2078, 0.0395]]}}, "notes_on_the_results": {"notes": ["Through its 6 O, Mg shares edges with 1 Mg and 2 Mn, and corners with 3 Mn and 5 Si. Through its 6 O, Mn1 shares corners with 6 Mg, 2 Mn (Mn–O–Mn 134°) and 4 Si. Through its 6 O, Mn2 shares edges with 4 Mg, and corners with 2 Mn (Mn–O–Mn 134°) and 4 Si. Through its 4 O, Si shares corners with 5 Mg and 4 Mn.", "Occupations of the d shells' natural orbitals, out of 1 for each spin, with U = 1.7 eV on Mn: Mn1, majority 0.99 × 3, 0.46, 0.44 and minority 0.34, 0.30, 0.17, 0.12, 0.11; Mn2, majority 0.99 × 3, 0.47, 0.44 and minority 0.35, 0.29, 0.19, 0.11, 0.10."]}, "run_times": {"relaxation_and_ground_state": ["The learned potential PET-OMat, first guess at the structure, which DFT may not use (16 atoms): 13 s on 4 vCPUs (AMD EPYC).", "r²SCAN+U single point (16 atoms, 60 k-points, spin-polarised): 9 s on 16 vCPUs (AMD EPYC).", "r²SCAN+U relaxation (16 atoms, 60 k-points, spin-polarised, 6 steps): 16 s on 16 vCPUs (AMD EPYC).", "r²SCAN+U single point, 3 runs (16 atoms, 60 k-points, light settings): from 13 s to 15 s (both of those: spin-polarised) on 4 vCPUs (AMD EPYC), summing to 42 s.", "r²SCAN+U single point, 16 runs (spin-polarised): from 7 s (16 atoms, 72 k-points, light settings) to 25 s (32 atoms, 120 k-points) on 16 vCPUs (AMD EPYC), summing to 2.9 min.", "r²SCAN+U relaxation, 2 runs (spin-polarised): 12 s (16 atoms, 60 k-points, 5 steps) and 13 s (32 atoms, 40 k-points, 6 steps) on 16 vCPUs (AMD EPYC).", "r²SCAN+U single point with band energies, 3 runs (32 atoms, 120 k-points, spin-polarised): from 27 s (bands at 15 k-points) to 57 s (bands at 125 k-points) on 16 vCPUs (AMD EPYC), summing to 2.0 min.", "Together these used 95 vCPU-minutes."]}}